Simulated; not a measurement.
{"formula": "FrBaSbS4", "space_group": "P2_1/m", "property": "refractive index and optical absorption", "method": {"name": "r²SCAN+rVV10 by independent particles, moved to HSE06's gap, without excitons, local fields, phonons or spin–orbit coupling", "program": "dft", "known_error": "In our tests on 54 crystals with direct gaps over 1.2 eV, it missed the refractive index measured below the gap by 3% on average, while Abbe numbers were about a quarter too high, and absorption near the edge was often only half the measured."}, "notes": ["If p, d or f levels of Sb form a band edge, spin–orbit coupling mixes them, which can shrink the spread between polarisations.", "The onsets share the error of HSE06's gap. In our tests on 150 semiconductors to which it gave 1 to 4 eV, HSE06 missed the measured gap by 0.3 eV on average, and was up to about 1 eV too narrow in ionic ones.", "The remaining notes are on the crystal's structure and ground state.", "Nearly all the compounds of Fr from which the hull is built are copies of like elements' compounds, so a missing competing phase is likelier than usual.", "The gap in r²SCAN+rVV10 is typically 20 to 30% too narrow, by our tests."], "structure": {"cell": {"a": 7.105, "b": 7.119, "c": 9.741, "beta": 108.53}, "sites": [["Fr", "2e", 0.2066, 0.25, 0.4274], ["Ba", "2e", 0.2685, 0.25, 0.9544], ["Sb", "2e", 0.6961, 0.25, 0.8077], ["S", "2e", 0.879, 0.25, 0.0554], ["S", "2e", 0.9012, 0.25, 0.6634], ["S", "4f", 0.5152, 0.0097, 0.2333]], "relaxed_in": "r²SCAN+rVV10", "starting_structure": "a guess, made by putting other elements into another crystal's structure, with its cell estimated from like compounds, by learned potentials and a fit to DFT's volumes"}, "values": {"refractive_index_at_long_wavelengths": 2.09, "electronic_permittivity": 4.36, "refractive_index_at_589_nm": 2.18, "refractive_index_at_589_nm_by_polarisation": {"at 49° from c": 2.14, "along b": 2.18, "at 31° from a": 2.21}, "birefringence_at_long_wavelengths": 0.056, "birefringence_at_589_nm": 0.07, "abbe_number": 15, "onset_of_direct_absorption_at_1_per_μm_eV": 3.14, "onset_above_band_gap_eV": 0.04, "onset_of_direct_absorption_at_10_per_μm_eV": 3.63, "direct_absorption_at_589_nm_per_μm": 0, "efficiency_of_an_ideal_solar_cell_0.5_μm_thick_by_direct_absorption_percent": 3.1}, "ground_state": {"method": "r²SCAN+rVV10", "program": "dft", "energy_above_hull_meV_per_atom": 0, "magnetic_order": "none"}, "notes_on_the_results": {"notes": ["Every transition is moved up by 0.69 eV, which makes the least direct gap 3.10 eV, as in HSE06. That is also its band gap.", "The transition across r²SCAN+rVV10's least direct gap, at Γ, is allowed: its Kane energy 2|p|²/m is 1.13 eV, as a mean over polarisations.", "Some polarisation reaches 1 per μm at 3.10 eV, and at 3.54 eV all of them do, a spread of 0.44 eV. The first polarisation lies along b and the last at 43° from c, 90° apart.", "Up to 10 eV, the mean ε₂, smoothed by 0.1 eV, has peaks of 2.3 at 4.4 eV, 8.5 at 7.0 eV and 6.3 at 8.2 eV.", "Sunlight (AM1.5G) offers 1.3 mA/cm² above the band gap of 3.10 eV, of which a film 500 nm thick on a mirror, with no reflection at its front, absorbs 1.2. With only the radiative loss of a perfect absorber with that gap, a film's efficiency would be 3.1%."]}, "run_times": {"this_property": ["HSE06 single point with band energies (14 atoms, 24 k-points, bands at 6 k-points): 22 s on 32 vCPUs (Intel Xeon).", "r²SCAN+rVV10 single point with independent-particle optics, 2 runs (14 atoms, 36 k-points): 79 s (1 k-point for the optics, 38 empty bands) and 36 min (91 empty bands, k·p interpolation between the k-points) on 4 vCPUs (Intel Xeon).", "Together these used 2.7 vCPU-hours."]}}